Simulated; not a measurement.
{"formula": "Cs2ReI2Cl4", "space_group": "I4/mmm", "property": "effective masses", "method": {"name": "r²SCAN+rVV10 without spin–orbit coupling or phonons, as the bare bands' conductivity masses, averaged over each edge's carriers at 300 K", "program": "The DFT code and BoltzTraP2 26.3.1"}, "notes": ["A carrier's mass is the harmonic mean over directions.", "The distance to the next band is the least at one k-point, among the states within 0.1 eV of the edge.", "Spin–orbit coupling on its heavy atoms can change the masses markedly.", "Spin–orbit coupling splits a degenerate valence top, and can make the holes' density-of-states mass lighter.", "The moments are held in their order, which a real crystal may have lost at 300 K. Another order, even of nearly the same energy, can halve or double a heavy mass.", "The remaining notes are on the crystal's structure and ground state.", "Without a U, the gap in r²SCAN+rVV10 of a compound with moments on an open d shell can be several times too narrow.", "With spin–orbit coupling a gap in r²SCAN+rVV10 is usually too narrow, so it needn't be nearer the real one than the gap without.", "The magnetic orders were compared without spin–orbit coupling, which is strong on Re, and can change which is lowest.", "r²SCAN+rVV10 can choose the wrong magnetic order, or give one to a crystal that really has none."], "caution": "Some of these results are doubtful; see the notes after them.", "structure": {"cell": {"a": 7.815, "c": 9.826}, "sites": [["Cs", "4d", 0, 0.5, 0.25], ["Re", "2a", 0, 0, 0], ["I", "4e", 0, 0, 0.2785], ["Cl", "8h", 0.2142, 0.2142, 0]], "relaxed_in": "r²SCAN+rVV10", "starting_structure": "a calculated one from the Alexandria database"}, "values": {"electron_mass_mₑ": 7.0, "electron_masses_by_direction_mₑ": {"in the ab plane": 7.0, "along c": 7.2}, "electron_density_of_states_mass_mₑ": 13, "effective_density_of_conduction_states_at_300_K_per_cm3": 1.1e+21, "distance_to_the_next_conduction_band_of_its_spin_eV": 0.0, "hole_mass_mₑ": 3.0, "hole_masses_by_direction_mₑ": {"in the ab plane": 2.8, "along c": 3.4}, "hole_density_of_states_mass_mₑ": 4.0, "effective_density_of_valence_states_at_300_K_per_cm3": 2e+20, "distance_to_the_next_valence_band_of_its_spin_eV": 0.0}, "ground_state": {"method": "r²SCAN+rVV10", "program": "dft", "energy_above_hull_meV_per_atom": 15, "magnetic_order": "antiferromagnetic"}, "notes_on_the_results": {"notes": ["Two bands of one spin meet at the conduction bottom, to within 5 meV.", "Two bands of one spin meet at the valence top, to within 5 meV.", "The magnetic cell is twice as large as the crystal's primitive cell. That folds the bands, so the next band can be the same one, brought from another wavevector."], "on_the_method": {"known_error": "We have no test on magnets or on bands as narrow as its electrons', whose masses depend strongly on the functional, and whose real carriers often hop as small polarons."}}, "run_times": {"this_property": ["r²SCAN+rVV10 single point with band energies, 6 runs (18 atoms, 64 k-points, spin-polarised): from 13 s (bands at 1 k-point) to 3.4 min (bands at 320 k-points) on 16 vCPUs (Intel Xeon), summing to 9.9 min.", "BoltzTraP2, band interpolation and Boltzmann transport (18 atoms, 16 bands, 187 irreducible k-points): 4 s on 4 vCPUs (AMD EPYC).", "Together these used 2.6 vCPU-hours."]}}